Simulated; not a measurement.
{"formula": "Ca2Pd6BAs", "space_group": "Pmmn", "property": "plasma frequency and Fermi velocity", "method": {"name": "r²SCAN", "program": "The DFT code and BoltzTraP2 26.3.1", "known_error": "In our tests on 28 metals, its plasma frequencies missed the measured ones by 13% in the median and were mostly too high, most of all in the magnets Fe and FeSn, at 1.7 and 2.6 times the measured."}, "notes": ["BoltzTraP2 interpolated the bands from 714 irreducible k-points. The sums over the Fermi surface are at 300 K, without spin–orbit coupling. The plasma frequency is Drude's, unscreened. All electrons are taken to have one mean free path λ, which isn't calculated. Correlations that make electrons heavier are left out."], "values": {"plasma_frequency_eV": 3.06, "rms_fermi_velocity_1e5_m_per_s": 4.26, "resistivity_times_mean_free_path_1e-16_ohm_m2": 24.0, "lowest_plasma_frequency_eV": 2.52, "highest_plasma_frequency_eV": 3.58, "resistivity_times_mean_free_path_along_best_axis_1e-16_ohm_m2": 18.2, "resistivity_times_mean_free_path_along_worst_axis_1e-16_ohm_m2": 33.0}, "structure": {"origin_choice": 2, "cell": {"a": 5.732, "b": 8.647, "c": 7.095}, "sites": [["Ca", "4e", 0.25, 0.0355, 0.2155], ["Pd", "4e", 0.25, 0.0083, 0.6589], ["Pd", "4f", 0.5023, 0.25, 0.9009], ["Pd", "4f", 0.5133, 0.25, 0.4952], ["B", "2a", 0.25, 0.25, 0.6914], ["As", "2b", 0.25, 0.75, 0.8161]], "relaxed_in": "r²SCAN", "starting_structure": "a calculated one from the Alexandria database"}, "ground_state": {"method": "r²SCAN", "program": "dft", "energy_above_hull_meV_per_atom": 40, "magnetic_order": "none"}, "notes_on_the_results": {"notes": ["The plasma frequency is 3.58 eV along c, 2.99 along b and 2.52 along a, with a root mean square of 3.06. On their own k-mesh, these sums have 0.35 states per eV and atom at the Fermi level.", "The resistivity times λ is 18.2 × 10⁻¹⁶ Ω m² along c, 25.0 along b and 33.0 along a, with a harmonic mean of 24.0."]}, "run_times": {"this_property": ["r²SCAN single point with band energies, 8 runs (20 atoms, 120 k-points): from 16 s (bands at 54 k-points) to 2.8 min (bands at 320 k-points) on 16 vCPUs, summing to 10 min.", "BoltzTraP2, band interpolation and Boltzmann transport, 4 runs (20 atoms, 8 bands): from 3 s (120 irreducible k-points) to 5 s (714 irreducible k-points) on 4 vCPUs (AMD EPYC), summing to 15 s.", "Together these used 2.7 vCPU-hours."]}}